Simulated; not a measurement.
{"formula": "Li3In2(PO4)3", "space_group": "R-3", "property": "Seebeck coefficient against doping and temperature", "of": {"carriers": "holes"}, "method": {"name": "Boltzmann equation at a constant relaxation time, on HSE06's bands with spin–orbit coupling, as our own script fitted them to its levels and r²SCAN's", "program": "The DFT code and BoltzTraP2 26.3.1", "known_error": "In our only tests with gaps over 1 eV in r²SCAN, on three oxides and TiCoSb, whose gaps reach 2.2 eV, it fell short of all 14 measured coefficients, typically by a third."}, "notes": ["BoltzTraP2 interpolated the bands from 48 k-points that symmetry leaves distinct, and misses further points near the edges by about 4 meV.", "Each mass is that of one parabolic band with as many holes and the same conductivity or Seebeck coefficient.", "The values without an axis are for grains of all orientations side by side.", "While one sign of carrier conducts, the coefficient depends on how the relaxation time changes with energy, and not on its length. The second set of values has scattering in proportion to the density of states, which in doped crystals missed measurements by more, nearly always falling short, and sometimes had the wrong sign.", "Doping only moves the Fermi level in the static crystal's bands, which is crude at 10²¹ per cm³. Phonon drag and polarons are left out, and whether the crystal can be so doped or so heated isn't calculated.", "The remaining notes are on the crystal's structure and ground state.", "The gap in r²SCAN is typically 20 to 30% too narrow, by our tests."], "caution": "Some of these results are doubtful; see the notes after them.", "structure": {"cell": {"a": 8.535, "c": 23.322}, "sites": [["Li", "18f", 0.0193, 0.3781, 0.2137], ["In", "6c", 0, 0, 0.1544], ["In", "6c", 0, 0, 0.3539], ["P", "18f", 0.0007, 0.7033, 0.2489], ["O", "18f", 0.0051, 0.7988, 0.3033], ["O", "18f", 0.0652, 0.8388, 0.5878], ["O", "18f", 0.0783, 0.5684, 0.8654], ["O", "18f", 0.0931, 0.5645, 0.563]], "relaxed_in": "r²SCAN", "starting_structure": "a calculated one from the Materials Project"}, "values": {"net_doping_per_cm3": [1e+18, 1e+19, 1e+20, 1e+21], "seebeck_coefficient_microvolt_per_K": {"300 K": [748, 549, 351, 153], "600 K": [806, 608, 410, 212], "900 K": [848, 650, 452, 254]}, "seebeck_coefficient_with_scattering_by_density_of_states_microvolt_per_K": {"300 K": [726, 528, 330, 134], "600 K": [796, 598, 400, 204], "900 K": [848, 649, 451, 256]}, "seebeck_coefficient_by_axis_microvolt_per_K": {"a": {"300 K": [755, 557, 359, 161], "600 K": [809, 611, 412, 214], "900 K": [846, 648, 449, 251]}, "c": {"300 K": [737, 539, 340, 141], "600 K": [802, 603, 405, 208], "900 K": [851, 653, 455, 259]}}, "conductivity_over_relaxation_time_1e18_per_ohm_m_s": {"300 K": [0.0028, 0.028, 0.27, 2.3], "600 K": [0.0015, 0.015, 0.15, 1.4], "900 K": [0.0011, 0.011, 0.11, 1.0]}, "conductivity_over_relaxation_time_by_axis_1e18_per_ohm_m_s": {"a": {"300 K": [0.0024, 0.024, 0.24, 2.0], "600 K": [0.0014, 0.014, 0.14, 1.3], "900 K": [0.00098, 0.0098, 0.098, 0.92]}, "c": {"300 K": [0.0036, 0.036, 0.35, 2.9], "600 K": [0.0018, 0.018, 0.18, 1.6], "900 K": [0.0013, 0.013, 0.13, 1.2]}}, "fermi_level_below_the_valence_band_top_eV": {"300 K": [-0.19, -0.13, -0.07, 0.0], "600 K": [-0.42, -0.3, -0.18, -0.05], "900 K": [-0.66, -0.48, -0.3, -0.12]}, "conductivity_mass_in_electron_masses": {"300 K": [10, 10, 10, 12], "600 K": [18, 18, 19, 20], "900 K": [26, 26, 26, 28]}, "seebeck_mass_in_electron_masses": {"300 K": [7.2, 7.2, 7.1, 6.3], "600 K": [5.6, 5.6, 5.6, 5.3], "900 K": [5.2, 5.2, 5.2, 5.1]}, "highest_power_factor_over_relaxation_time_1e10_W_per_m_K2_s": {"300 K": 5.8, "600 K": 6.2, "900 K": 6.6}, "doping_at_that_power_factor_per_cm3": {"300 K": 6e+20, "600 K": 1e+21, "900 K": 1e+21}, "seebeck_coefficient_at_that_power_factor_microvolt_per_K": {"300 K": 196, "600 K": 212, "900 K": 254}, "gap_of_these_bands_eV": 5.92}, "ground_state": {"method": "r²SCAN", "program": "dft", "energy_above_hull_meV_per_atom": 8, "magnetic_order": "none"}, "notes_on_the_results": {"notes": ["The holes are so heavy that they may hop rather than move in bands, which the calculation assumes.", "The bands are r²SCAN's, corrected by a fit to HSE06's own levels at 34 k-points. Near the edges the fit misses a point that is left out of it by about 1 meV, on average.", "The bands have a gap of 5.92 eV, against a gap of 4.75 eV in r²SCAN with spin–orbit coupling.", "Within 0.3 eV of their top, the valence bands have maxima at the zone-boundary point k = (0, 0.5, 1) (one valley), at Γ (one valley, 0.04 eV lower), at the zone-boundary point k = (0, 0.5, 1) (one valley, 0.05 eV lower), at the zone-boundary point k = (0, 0, 1.5) (one valley, 0.13 eV lower) and further off at other points. Here k is in the reciprocal axes of the conventional cell. Valleys with a barrier of under 15 meV between them count as one.", "The highest power factor is sought among the dopings of 10¹⁷ to 10²¹ per cm³ that give the coefficient the carriers' own sign, and leave the Fermi level within 0.5 eV of the gap. At 600 and 900 K it is still rising at one of those limits."]}, "run_times": {"this_property": ["r²SCAN+SOC single point with band energies, 4 runs (40 atoms, 25 k-points): from 19 s (bands at 3 k-points) to 2.0 min (bands at 67 k-points) on 16 vCPUs (Intel Xeon), summing to 3.5 min.", "Gaussian-process model of a hybrid's correction to the bands, 3 runs: 1 to 2 s each on 4 vCPUs, summing to 5 s.", "HSE06+SOC single point with band energies, 5 runs (40 atoms, 2×2×2 k-mesh, bands at 6 k-points, light settings): 2.6 to 3.7 min each on 32 vCPUs (Intel Xeon), summing to 15 min.", "BoltzTraP2, band interpolation and Boltzmann transport (40 atoms, 20 bands, 48 irreducible k-points): 4 s on 4 vCPUs (AMD EPYC).", "BoltzTraP2, band interpolation and search for valleys (40 atoms, 20 bands, 48 irreducible k-points): 2 s on 4 vCPUs (AMD EPYC).", "Together these used 9.1 vCPU-hours."]}}